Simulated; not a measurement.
{"formula": "CdS", "space_group": "P6_3mc", "property": "point defect", "of": {"defect": "S on Cd's site"}, "method": {"name": "HSE06 supercell at one k-point, with the atoms relaxed from where r²SCAN+rVV10 left them after a search in PBEsol, and corrected for its size, with r²SCAN+rVV10's changes of energy in a larger supercell of 96 atoms", "program": "VASP 6.6.1, with our DFT code for the band gap and the permittivities, and pydefect 0.10.1 for the correction", "known_error": "This sort of defect wasn't checked systematically, but donors' levels deeper than 0.1 eV were 0.3 eV from measured ones on average, and anion vacancies' 0.5 eV; those tests had no larger supercell and no relaxation in the hybrid."}, "notes": ["Charges from +4 to −2 were calculated, in a supercell of 48 atoms whose images lie 10.7 Å apart. There, at one mean-value k-point, away from Γ, VASP relaxed 25 defect structures with PBEsol, and then, with r²SCAN+rVV10, the best at each charge that the defect held. A relaxation stops, often at its first step in the second functional, once it is predicted to gain under 4 meV more in the first or 8 meV in the second, and that gain is counted. One that runs out of steps may have up to 50 meV left. The size correction (after Kumagai and Oba) uses a static permittivity of 8.5 to 9.1 by axis.", "The remaining notes are on the crystal's structure and ground state.", "The gap in r²SCAN+rVV10 is typically 20 to 30% too narrow, by our tests."], "caution": "Some of these results are doubtful; see the notes after them.", "structure": {"cell": {"a": 4.145, "c": 6.733}, "sites": [["Cd", "2b", "1/3", "2/3", 0], ["S", "2b", "1/3", "2/3", 0.377]], "relaxed_in": "r²SCAN+rVV10", "starting_structure": "a measured one from the Crystallography Open Database"}, "values": {"host_band_gap_eV": 2.23, "stable_charges": [2, 1, 0, -2], "further_charges_may_be_stable": true, "transition_levels": [{"charges": "+2/+1", "above_valence_band_eV": 0.36, "below_conduction_band_eV": 1.87}, {"charges": "+1/0", "above_valence_band_eV": 0.71, "below_conduction_band_eV": 1.52}, {"charges": "0/-2", "above_valence_band_eV": 1.96, "below_conduction_band_eV": 0.27}], "capture_of_a_carrier": {"charge_before": 1, "captures": "electron", "zero_phonon_line_eV": 1.52, "relaxation_energy_eV": 0.54, "mean_phonon_energy_meV": 23, "huang_rhys_factor": null, "classical_barrier_to_nonradiative_capture_eV": 0.44, "emission_peak_if_radiative_eV": 0.98, "emission_width_at_300_K_eV": 0.41}}, "ground_state": {"method": "r²SCAN+rVV10", "program": "our DFT code", "energy_above_hull_meV_per_atom": 0, "magnetic_order": "none"}, "notes_on_the_results": {"notes": ["VASP then relaxed the perfect cell and six of the defect's structures in HSE06, on the same lattice but without dispersion forces. The perfect cell's atoms hardly moved. The valence-band top is the perfect cell's highest level, moved by r²SCAN's step from its k-point to the true top, and the gap of 2.2 eV is HSE06's by our DFT code.", "With r²SCAN+rVV10, VASP also relaxed the states that are stable or nearly so in a larger supercell, of 96 atoms whose images lie 13.5 Å apart, and corrected them likewise. That changed their energies by +0.07 eV at +2, 0.00 eV at +1, −0.02 eV at 0, +0.04 eV at −1 and +0.13 eV at −2. HSE06 wasn't run in that cell, and its energies at those charges are given the same changes.", "As the Fermi level rises through the gap, the defect's charge goes from +2 to +1, then 0, then −2. (+2/+1) lies 0.36 eV above the valence-band top and 1.87 eV below the conduction-band bottom. (+1/0) lies 0.71 eV above the valence-band top and 1.52 eV below the conduction-band bottom. (0/−2) lies 1.96 eV above the valence-band top and 0.27 eV below the conduction-band bottom. It takes more than one electron at once, but there the charge −1 lies 0.07 eV higher, so near that a negative U isn't shown.", "Counting from the valence-band top, the study from r²SCAN+rVV10's energies, in the same gap, has (+2/+1) at 0.12 eV; (+1/0) at 0.68 eV; (0/−1) at 1.82 eV; (−1/−2) at 1.85 eV.", "At a charge of +2, it has 3 S at 2.04 to 2.11 Å, where Cd had 4 S at 2.53 Å, and lies 0.3 Å off the site. At a charge of +1, with one unpaired electron and 61% of the atoms' spin on two S, it has 2 S at 2.05 Å, where Cd had 4 S at 2.53 Å, and lies 0.5 Å off the site. At a charge of 0, it has 2 S at 2.13 Å, where Cd had 4 S at 2.53 Å, and lies 0.9 Å off the site. At a charge of −2, it has 1 S at 2.09 Å and 1 Cd at 2.47 Å, where Cd had 4 S at 2.53 Å, and lies 1.8 Å off the site, and one S atom has moved 1.0 Å away from the defect's site.", "The defect's own relaxation in HSE06 gained 0.04 eV at +3, 0.23 eV at +2, 0.04 eV at +1, 0.07 eV at 0, 0.02 eV at −1 and 0.02 eV at −2.", "At a charge of +1 the defect can capture an electron from the conduction-band bottom, which frees 1.52 eV. The atoms then move, by 12.9 amu^½ Å in mass-weighted distance, and give 0.54 eV to phonons, so the emission peaks at 0.98 eV. Of that relaxation, 0.12 eV is the correction for the cell's size, mostly for the ions' polarisation beyond it. The motion and its forces are only those within the cell. By the forces that set off that motion, the phonons' mean energy is 23 meV, and so the Huang–Rhys factor is 23. That makes the band 0.27 eV wide at half its height in the cold, and 0.41 eV at 300 K. The two states' parabolas cross 0.44 eV up, which is the classical barrier to capture without light. Any error in HSE06's gap passes into these energies. Stiff modes rule the phonons' mean energy, and far softer ones the atoms' motion, so that Huang–Rhys factor can't be trusted. In our one test, HSE06 put the emission of C in GaN 0.6 eV too low.", "That near the conduction-band bottom, and at so high a charge, (0/−2) may not lie in the gap at all, given the error of the correction for the cell's size.", "Places off the site weren't searched at a charge of +4, and so small an ion may lie lower at one. Only the nearest neighbours are listed, so longer bonds may be left out."]}, "run_times": {"this_property": ["Our DFT code, r²SCAN single point, 2 runs (4 atoms): 6 s (144 k-points) and 8 s (486 k-points) on 4 vCPUs (AMD EPYC).", "Our DFT code, r²SCAN single point with band energies, 3 runs (4 atoms): from 5 s (144 k-points, bands at 3 k-points) to 6 s (245 k-points, bands at 4 k-points) on 4 vCPUs (AMD EPYC), summing to 17 s.", "Our DFT code, HSE06 single point (4 atoms, 144 k-points): 10 s on 16 vCPUs (AMD EPYC).", "Our DFT code, r²SCAN DFPT Γ-point phonons, permittivity and Born charges with their ground state (4 atoms, 196 k-points, 600-point k-mesh for the density and further k-points of its own for the field's response): 61 s on 4 vCPUs (AMD EPYC).", "pydefect, finite-size charge corrections, 34 runs: 2 to 3 s each on 4 vCPUs (Intel Xeon), summing to 71 s.", "Its runs, timed or not, include those on the perfect crystal, and the semilocal search for the defect's structures."]}}